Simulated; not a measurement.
{"formula": "Th2RuPt3Si4", "space_group": "P-4m2", "property": "relaxed structure and formation energy", "method": {"name": "r²SCAN", "program": "our DFT code", "known_error": "On alloys and other crystals with few anions or none in our tests, it missed measured formation enthalpies by 0.05 eV per atom and volumes by 1.5% on average. Its competing phases and elements may have used any of our builds. Put on one zero, their energies agreed within 0.13 meV per atom in nine of ten, but about one magnetic run in fifty ended in another state."}, "notes": ["A learned potential took the relaxation's first steps, and DFT finished it. No distortion of lower symmetry was looked for, except any that an order of spins or orbitals brings, so the crystal may be unstable against one.", "The values with spin–orbit coupling rest on a further run, with no atom moved. All the others leave it out. In our tests on ThN and ThTe, the coupling raised the formation energy by 0.01 eV per atom in our DFT code, but by 0.06 and 0.03 in VASP.", "The hull is built from a list of measured and predicted phases of these elements, in the same method. Most of those were relaxed by a learned potential and then loosely by DFT, which in a few left the potential's cell as it was.", "In our tests the cohesive energies of 22 transition metals missed by 0.4 eV per atom on average, and a compound carries its elements' errors in proportion.", "In our tests the cohesive energies of Th to Cm missed by up to 1 eV per atom.", "The states at the Fermi level are averaged over about 0.1 eV.", "A label such as Pt1 counts that element's sites, in the structure's order.", "The formation energy is relative to fcc Th, hcp Ru, fcc Pt and diamond Si.", "Our list of phases has no other structure of this formula, so none was compared.", "Thorium has no stable isotope, so this crystal is radioactive."], "structure": {"cell": {"a": 4.198, "c": 9.996}, "sites": [["Th", "2g", 0, 0.5, 0.2486], ["Ru", "1a", 0, 0, 0], ["Pt", "1b", 0.5, 0.5, 0], ["Pt", "2g", 0, 0.5, 0.6218], ["Si", "1c", 0.5, 0.5, 0.5], ["Si", "1d", 0, 0, 0.5], ["Si", "2g", 0, 0.5, 0.8691]], "relaxed_in": "r²SCAN", "before_relaxation": {"source": "a calculated one from the Alexandria database", "space_group": "P-4m2", "cell": {"a": 4.218, "c": 10.007}, "sites": [["Th", "2g", 0, 0.5, 0.2485], ["Ru", "1a", 0, 0, 0], ["Pt", "1b", 0.5, 0.5, 0], ["Pt", "2g", 0, 0.5, 0.622], ["Si", "1c", 0.5, 0.5, 0.5], ["Si", "1d", 0, 0, 0.5], ["Si", "2g", 0, 0.5, 0.8682]]}}, "values": {"formation_energy_eV_per_atom": -1.161, "energy_above_hull_meV_per_atom": 0, "cohesive_energy_eV_per_atom": 6.55, "band_gap_eV": 0.0, "states_at_fermi_level_per_eV_per_atom": 0.29, "unenhanced_sommerfeld_coefficient_mJ_per_K2_per_mol_of_atoms": 0.69, "density_g_per_cm3": 11.9, "volume_Å3_per_atom": 17.62, "magnetic_order": "none", "formation_energy_with_spin_orbit_eV_per_atom": -1.16, "band_gap_with_spin_orbit_eV": 0.0, "states_at_fermi_level_with_spin_orbit_per_eV_per_atom": 0.31, "dimensions_of_bonding": 3, "is_polar": false, "nearest_neighbours_Å": {"Pt–Si": 2.43, "Ru–Si": 2.47, "Th–Si": 3.19}, "neighbours": {"Th": "8 Si (4 at 3.19 and 4 at 3.27 Å), 6 Pt (4 at 3.24 and 2 at 3.25 Å) and 2 Ru at 3.25 Å [1 more Si at 3.79 Å]", "Ru": "4 Si at 2.47 Å, 4 Pt at 2.97 Å and 4 Th at 3.25 Å", "Pt1": "4 Si at 2.47 Å, 4 Ru at 2.97 Å and 4 Th at 3.25 Å", "Pt2": "5 Si (4 at 2.43 and 1 at 2.47 Å) and 4 Th at 3.24 Å", "Si1 and Si2": "4 Pt at 2.43 Å, 4 Si at 2.97 Å and 4 Th at 3.27 Å", "Si3": "3 Pt at 2.47 Å, 2 Ru at 2.47 Å and 4 Th at 3.19 Å [1 more Th at 3.79 Å]"}, "shortest_distances_of_other_pairs_Å": {"Pt–Pt": 3.84}, "lowest_mixture_of_other_formulas": [{"formula": "ThPt2Si2", "space_group": "P4/nmm", "share_of_atoms": 0.75, "formation_energy_eV_per_atom": -1.191, "structure_is_from": "the Materials Project"}, {"formula": "ThRu2Si2", "space_group": "I4/mmm", "share_of_atoms": 0.25, "formation_energy_eV_per_atom": -0.992, "structure_is_from": "the Materials Project"}], "energy_above_that_mixture_meV_per_atom": -20}, "notes_on_the_results": {"notes": ["The relaxed crystal is itself among the listed phases, one from Alexandria.", "No lower state came from starting with parallel spins."]}, "run_times": {"relaxation_and_ground_state": ["The learned potential PET-MAD, first guess at the structure, which DFT may not use (10 atoms): 10 s on 4 vCPUs (Intel Xeon).", "Our DFT code, r²SCAN single point, 5 runs (10 atoms): from 16 s (64 k-points, spin-polarised) to 39 s (196 k-points, spin-polarised, light settings) on 4 vCPUs (Intel Xeon), summing to 2.3 min.", "Our DFT code, r²SCAN relaxation (10 atoms, 256 k-points, 6 steps): 15 s on 16 vCPUs (Intel Xeon).", "Our DFT code, r²SCAN single point with band energies (10 atoms, 256 k-points, bands at 126 k-points): 16 s on 16 vCPUs (Intel Xeon).", "Our DFT code, r²SCAN single point with density of states (10 atoms, 147 k-points, 1,176-point k-mesh for the density of states): 30 s on 4 vCPUs (Intel Xeon).", "Our DFT code, r²SCAN+SOC single point with density of states (10 atoms, 147 k-points, 1,176-point k-mesh for the density of states): 50 s on 16 vCPUs (Intel Xeon).", "Together these used 34 vCPU-minutes."]}}